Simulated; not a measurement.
{"property": "binding energies and charge levels of a defect pair", "host": "crystalline InGaZnO₄, with Ga and Zn ordered in rows", "formula": "InGaZnO4", "space_group": "P2/m", "defect": "W on a site of In next to an interstitial F", "symbol": "W_In–F_i", "method": "The defects' values and the gaps are calculated by DFT, and not measured. The main ones are the hybrid HSE06's, with PBE0's and r²SCAN's beside them where those were obtained. The program is the DFT code, a plane-wave PAW code, at 420 eV, with one mean-value k-point in each supercell. In every functional the cell is held at r²SCAN's lattice, and the host's sites and the distances between them are r²SCAN's. At each charge r²SCAN relaxed many starts in the small cell (sites, bonds made or broken, spins and random moves), and the best of those in the main cell. HSE06 then relaxed the best few at the charges that might be stable, with further starts where a carrier might settle on one atom. PBE0, whose gap is wider, relaxed HSE06's lowest states again. Charged cells have Kumagai and Oba's correction (Phys. Rev. B 89, 195205), by our own code, with the static permittivity. Band edges are the perfect crystal's in the same functional, a hybrid's from a coarse mesh plus r²SCAN's change to a fine one, and they aren't shifted to the measured gap. As a check of the size, r²SCAN's lowest structures were relaxed again in the large cell. There is no spin–orbit coupling, dispersion term or vibrational energy. Each run's spin is collinear and fixed. Open shells with no net spin were tried only on dangling bonds in a covalent crystal, or where some moments had turned over by themselves. Holes on separate anions were mostly tried only with parallel spins, so their net spin is undecided.", "known_error": "Against 60 measured levels of pairs, most of them in Si and none a deep one in an oxide, this method's HSE06 missed by 0.09 eV on average and by at most 0.42, so close levels or spins may be in the wrong order, and 14 of the 60 came out metastable or at or beyond a band's edge. Against 18 measured binding energies HSE06 missed by 0.21 eV on average and by at most 0.74, nearly always binding too strongly. Other functionals' values weren't checked against measurements. Levels in wide-gap oxides and nitrides are probably less sure, since they move with the share of exact exchange. The large cell moved about 95% of r²SCAN's levels and bindings by 0.09 eV or less, though it tends to move a layered host's further. Searching 61 defects again, with three times the random moves, found a lower state in HSE06 for 5 of them, by 0.2 to 0.5 eV, and at 7 of 183 stable charges.", "definitions": "The two parts are nearest neighbours of their kinds of site, and an interstitial lies beside its partner or on an atom beside it. A binding energy is the separate parts' energy less the pair's, so it's positive where they attract. At a fixed charge the parts share it in the cheapest way that their counted states allow, which may leave a hole (h⁺) or an electron (e⁻) to the crystal. At a given Fermi level each has its own stable charge, and electrons come and go at that level. A neutral defect is the lowest of its neutral state and its charged ones with their carriers given to the crystal, at the band's edge or self-trapped. Each charge has the lowest sites, shape and spin that were found for it, so a level may join states on unlike sites. Levels are thermodynamic. Stable charges, structures and unlabelled values are HSE06's. A level at or just beyond an edge is of a localised state, and may lie inside the real gap, above all where HSE06's is too narrow. Another functional's values are for the same charges, from its own valence band, and may lie outside its own gap. They're left out where no such state was obtained in it, or its lowest isn't counted. A state isn't counted if a carrier has over 30% of its weight spread on the far half of the atoms, so shallow, hydrogen-like levels are missing, and such a donor or acceptor shows as charged across the gap. Nor is one in which the host breaks down at an extreme charge, by joining its anions with more holes than the parts bring or by further atoms leaving their sites, though most that have a milder charge's shape do count, as do most pairs with v_O at +2. Such states weren't searched in full. A state's energy is its cell's less the perfect cell's, with its electrons exchanged at the valence band's top and no reservoir for its atoms. Its nearest atoms are in Å from its middle. An atom's moment is the spin in its share of the cell, which can be a neighbour's dangling bond's. A small v is a vacancy.", "notes_with_values_in_HSE06_unless_they_name_another_method": ["Some of these results are doubtful; see the notes after them."], "band_gap_eV": {"HSE06": 2.98, "PBE0": 3.68, "r2SCAN": 1.78}, "binding_energies": {"at_fixed_charge": [{"reaction": "W_In(+3) + F_i(-1) → W_In–F_i(+2)", "binding_eV": {"HSE06": 1.46, "PBE0": 1.47, "r2SCAN": 1.44, "r2SCAN_in_the_large_cell": 1.51}}, {"reaction": "W_In(+2) + F_i(-1) → W_In–F_i(+1)", "binding_eV": {"HSE06": 1.19, "PBE0": 1.19, "r2SCAN": 1.16, "r2SCAN_in_the_large_cell": 1.12}}], "by_fermi_level_in_HSE06": [{"fermi_level": "the valence band's top", "reaction": "W_In(+3) + F_i(+2) + 3 e⁻ → W_In–F_i(+2)", "binding_eV": {"HSE06": 0.1}}, {"fermi_level": "mid-gap", "reaction": "W_In(+3) + F_i(-1) → W_In–F_i(+2)", "binding_eV": {"HSE06": 1.46}}, {"fermi_level": "the conduction band's bottom", "reaction": "W_In(+1) + F_i(-1) → W_In–F_i(+1) + e⁻", "binding_eV": {"HSE06": 0.8}}], "between_neutral_defects_in_HSE06": {"binding_eV": {"HSE06": 2.88}, "with_their_carriers_in_the_crystal": ["W_In–F_i(+1)", "W_In(+1)"]}}, "stable_charges_in_HSE06": [2, 1], "charge_transition_levels": [{"transition": "(+2/+1)", "above_valence_band_eV": {"HSE06": 2.31, "PBE0": 2.69, "r2SCAN": 1.5, "r2SCAN_in_the_large_cell": 1.53}, "below_conduction_band_in_HSE06_eV": 0.67}], "parts_alone": {"W_In": {"stable_charges_in_HSE06": [3, 2, 1], "charge_transition_levels": [{"transition": "(+3/+2)", "above_valence_band_eV": {"HSE06": 2.03, "PBE0": 2.41, "r2SCAN": 1.22, "r2SCAN_in_the_large_cell": 1.14}, "below_conduction_band_in_HSE06_eV": 0.95}, {"transition": "(+2/+1)", "above_valence_band_eV": {"HSE06": 2.59, "PBE0": 2.97, "r2SCAN": 1.79, "r2SCAN_in_the_large_cell": 1.79}, "below_conduction_band_in_HSE06_eV": 0.39}]}, "F_i": {"stable_charges_in_HSE06": [2, 1, 0, -1], "charge_transition_levels": [{"transition": "(+2/+1)", "above_valence_band_eV": {"HSE06": 0.04, "PBE0": 0.41, "r2SCAN": -0.39}, "below_conduction_band_in_HSE06_eV": 2.95}, {"transition": "(+1/0)", "above_valence_band_eV": {"HSE06": 0.42, "PBE0": 0.8, "r2SCAN": -0.15}, "below_conduction_band_in_HSE06_eV": 2.56}, {"transition": "(0/-1)", "above_valence_band_eV": {"HSE06": 0.9, "PBE0": 1.29, "r2SCAN": 0.2, "r2SCAN_in_the_large_cell": 0.2}, "below_conduction_band_in_HSE06_eV": 2.08}]}}, "states": [{"method": "HSE06", "charge": 2, "stable_for_fermi_levels_eV": [0.0, 2.31], "net_spin_μB": 0, "structure": "One W lies on a 6-fold site of In, with 6 O at 1.73 to 2.12 Å. One F lies between the sites, with 2 In at 2.17 to 2.21 Å, 2 Zn at 2.18 to 2.69 Å and 6 O at 2.25 to 2.63 Å. Those two atoms are 3.57 Å apart. Of the host's other atoms, these have drawn apart: In–O from 2.17 to 3.12 Å.", "energy_eV": {"HSE06": -5595.676}, "of_which_Kumagai_Oba_correction_eV": 0.649, "nearest_atoms": ["W -1.37 0.87 0.75", "F 1.37 -0.87 -0.75", "O -0.35 0.58 -0.61", "O 0.02 1.62 1.77", "O -1.27 -0.83 1.56", "O -2.91 1.68 1.63", "O -1.48 2.71 -0.25", "O -2.92 -0.02 -0.38", "In 0.39 -2.18 0.67", "Zn 0.28 -0.13 -2.48", "In 2.06 0.77 0.57", "O 2.03 -3.17 -0.32", "O 3.75 -0.11 -0.45", "O 1.91 -1.05 1.73", "O 0.19 -2.10 -2.75", "O 2.01 0.88 -2.60", "Zn 1.91 -3.00 -2.30", "Ga 3.62 -0.12 -2.40", "In 3.62 -2.07 0.62"], "next_state_found": {"method": "HSE06", "higher_by_eV": {"HSE06": 0.17}, "net_spin_μB": 0, "structure": "One W lies on a 6-fold site of In, with 6 O at 1.75 to 2.09 Å. One F lies between the sites, with 1 Ga at 2.11 Å, 6 O at 2.22 to 2.59 Å, 2 In at 2.23 to 2.38 Å and 1 Zn at 2.50 Å. Those two atoms are 3.63 Å apart. Of the host's other atoms, these have drawn together: O–In from 3.38 to 2.49 Å."}}, {"method": "HSE06", "charge": 1, "stable_for_fermi_levels_eV": [2.31, 2.98], "net_spin_μB": 1, "structure": "One W lies on a 6-fold site of In, with 6 O at 1.74 to 2.08 Å. One F lies between the sites, with 2 In at 2.18 to 2.19 Å, 6 O at 2.21 to 2.60 Å, 1 Ga at 2.33 Å and 2 Zn at 2.79 to 2.81 Å. Those two atoms are 3.51 Å apart. Of the host's other atoms, these have drawn apart: O–In from 2.21 to 2.99 Å. Its largest moments, in μB, are 0.76 on W.", "energy_eV": {"HSE06": -5593.368}, "of_which_Kumagai_Oba_correction_eV": 0.198, "nearest_atoms": ["W -1.41 -0.82 -0.66", "F 1.41 0.82 0.66", "O -0.50 -0.30 0.72", "O 0.19 -1.62 -1.59", "O -2.87 -1.66 -1.76", "O -1.30 0.98 -1.59", "O -3.03 0.09 0.27", "O -1.44 -2.68 0.26", "In 0.37 2.17 -0.70", "In 2.06 -0.76 -0.71", "Ga 0.23 0.13 2.56", "O 3.74 0.14 0.32", "O 1.98 3.18 0.33", "O 1.96 1.14 -1.80", "O 0.22 2.02 2.64", "O 1.86 -0.83 2.63", "Zn 3.58 0.18 2.30", "Zn 1.94 3.03 2.31", "In 3.63 2.10 -0.60"], "next_state_found": {"method": "HSE06", "higher_by_eV": {"HSE06": 0.3}, "net_spin_μB": 1, "structure": "One W lies on a 6-fold site of In, with 6 O at 1.76 to 2.10 Å. One F lies between the sites, with 1 Ga at 2.12 Å, 6 O at 2.22 to 2.59 Å, 2 In at 2.24 to 2.42 Å and 1 Zn at 2.48 Å. Those two atoms are 3.68 Å apart. Its largest moments, in μB, are 0.76 on W."}}, {"method": "HSE06", "charge": 0, "stable_for_fermi_levels_eV": null, "net_spin_μB": 2, "structure": "One W lies on a 6-fold site of In, with 6 O at 1.85 to 2.14 Å. One F lies between the sites, with 2 Zn at 2.11 to 2.35 Å, 2 In at 2.19 to 2.45 Å and 6 O at 2.28 to 2.66 Å. Those two atoms are 3.85 Å apart. Of the host's other atoms, these have drawn apart: In–O from 2.17 to 2.97 Å. Its largest moments, in μB, are 1.48 on W.", "energy_eV": {"HSE06": -5589.994}, "of_which_Kumagai_Oba_correction_eV": 0}], "search": {"charges_tried": [0, 1, 2, 3], "r2SCAN_relaxations_in_the_small_cell": 269, "r2SCAN_relaxations_in_the_main_cell": 22, "HSE06_relaxations": 13}, "host_crystal": {"lattice": "relaxed in r²SCAN", "primitive_cell_Å": ["6.6339 0.0247 0.0277", "-1.6478 2.8541 0.0000", "1.6985 0.9806 8.6079"], "atoms_Å": ["Ga 1.6543 2.8578 0.0470", "In 1.6927 2.8800 5.5759", "Ga 0.0327 1.9216 2.4968", "O 1.6350 2.8467 2.2002", "O 0.0520 1.9327 0.3436", "O 6.6606 1.9428 4.4664", "O 5.0066 0.9878 6.7130", "Zn 1.6929 0.9774 8.5639", "In 5.0097 2.8923 5.5897", "Zn 3.3403 1.9285 2.5878", "O 5.0529 2.9173 2.3209", "O 3.2680 1.8868 0.2505", "O 3.3670 1.9440 4.5695", "O 1.6662 0.9620 6.5822"], "static_permittivity_in_r2SCAN_xx_yy_zz": [9.2, 9.1, 17.2], "supercells": {"small": {"atoms": 84, "nearest_image_Å": 9.9}, "main": {"atoms": 168, "nearest_image_Å": 13.2, "matrix": [[-2, -3, 1], [0, 3, -1], [-1, -3, -1]], "k_point": [0.147, 0.187, -0.292]}, "large": {"atoms": 336, "nearest_image_Å": 17.3}}}, "notes_on_the_results": {"notes_with_values_in_HSE06_unless_they_name_another_method": ["W_In(+3) fits a point charge poorly, so its correction may be off by 0.2 eV, by a rough estimate.", "F_i(+1) is metastable: in r²SCAN the same atoms are 1.12 eV lower as another defect, which isn't counted and wasn't itself searched. There: One F lies 0.48 Å from a 4-fold site of O, with 1 Ga at 1.89 Å, 2 Zn at 2.05 to 2.41 Å and 1 O at 2.33 Å. One O lies 0.90 Å from a 4-fold site of O, with 1 O at 1.45 Å, 1 Ga at 1.86 Å and 1 Zn at 1.99 Å. Those two atoms are 2.33 Å apart. Of the host's other atoms, these have drawn apart: Ga–O from 1.89 to 2.67 Å.", "In r²SCAN, at some Fermi levels, the atoms of F_i are lower as another defect of charge +1, which isn't counted. There: One F lies 0.48 Å from a 4-fold site of O, with 1 Ga at 1.89 Å, 2 Zn at 2.05 to 2.41 Å and 1 O at 2.33 Å. One O lies 0.90 Å from a 4-fold site of O, with 1 O at 1.45 Å, 1 Ga at 1.86 Å and 1 Zn at 1.99 Å. Those two atoms are 2.33 Å apart. Of the host's other atoms, these have drawn apart: Ga–O from 1.89 to 2.67 Å."]}, "run_times": ["search of many r²SCAN relaxations, four at a time, in the small cell, 7 runs (84 to 85 atoms): 1,062 to 4,199 s each on 16 vCPUs (AMD EPYC).", "r²SCAN relaxation, in the main cell, 23 runs: 86 to 288 s each on 8 vCPUs (AMD EPYC, Intel Xeon).", "HSE06 band edges, in the primitive cell (14 atoms): 20 s on 32 vCPUs (AMD EPYC).", "r²SCAN band edges, in the primitive cell, 2 runs (14 atoms): 8 to 75 s each on 32 vCPUs (AMD EPYC).", "HSE06 relaxation, in the main cell, 14 runs: 7 to 21 s each on one H100.", "r²SCAN relaxation, in the large cell: 64 s on 32 vCPUs (AMD EPYC).", "r²SCAN relaxation, in the large cell, 2 runs: 7 to 10 s each on one H100.", "PBE0 relaxation, in the main cell, 3 runs: 7 to 11 s each on one H100.", "PBE0 band edges, in the primitive cell (14 atoms): 19 s on 32 vCPUs (AMD EPYC)."]}